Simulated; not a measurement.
{"formula": "In2P2S6", "space_group": "Pc", "property": "effective masses", "method": {"name": "r²SCAN+rVV10 without spin–orbit coupling or phonons, as the bare bands' conductivity masses, averaged over each edge's carriers at 300 K", "program": "The DFT code and BoltzTraP2 26.3.1", "known_error": "In our tests against HSE06 with spin–orbit coupling, r²SCAN's mean masses were 8% off for the electrons of 12 semiconductors and 13% off for the holes of nine, which were mostly too light."}, "notes": ["A carrier's mass is the harmonic mean over directions.", "The distance to the next band is the least at one k-point, among the states within 0.1 eV of the edge.", "Coordinates of k are in the reciprocal axes of the conventional cell."], "caution": "The crystal's structure or ground state is in some doubt; see the notes after the results.", "values": {"electron_mass_mₑ": 1.6, "electron_masses_by_direction_mₑ": {"at 12° from the normal to the bc plane": 0.95, "at 12° from c": 2.3, "along b": 2.4}, "electron_density_of_states_mass_mₑ": 2.6, "effective_density_of_conduction_states_at_300_K_per_cm3": 1e+20, "conduction_bottom_at": "near k = (0.39, 0.5, −0.76)", "distance_to_the_next_conduction_band_eV": 0.18, "hole_mass_mₑ": 1.1, "hole_masses_by_direction_mₑ": {"at 11° from the normal to the ab plane": 0.54, "along b": 2.2, "at 11° from a": 3.2}, "hole_density_of_states_mass_mₑ": 1.8, "effective_density_of_valence_states_at_300_K_per_cm3": 6e+19, "valence_top_at": "zone-boundary point k = (0, 0.5, 0)", "distance_to_the_next_valence_band_eV": 0.53}, "structure": {"cell": {"a": 6.404, "b": 7.716, "c": 11.574, "beta": 123.32}, "sites": [["In", "2a", 0, 0.0576, 0], ["In", "2a", 0.4236, 0.4193, 0.5486], ["P", "2a", 0.1003, 0.3135, 0.7434], ["P", "2a", 0.3505, 0.0818, 0.844], ["S", "2a", 0.1384, 0.1018, 0.3597], ["S", "2a", 0.2904, 0.525, 0.7611], ["S", "2a", 0.4508, 0.0169, 0.2182], ["S", "2a", 0.6453, 0.1847, 0.0209], ["S", "2a", 0.857, 0.2467, 0.5403], ["S", "2a", 0.9518, 0.3423, 0.8627]], "relaxed_in": "r²SCAN+rVV10", "starting_structure": "a calculated one from the Alexandria database"}, "ground_state": {"method": "r²SCAN+rVV10", "program": "dft", "energy_above_hull_meV_per_atom": 135, "magnetic_order": "none"}, "notes_on_the_results": {"notes": ["The remaining notes are on the crystal's structure and ground state.", "At its size, the gap in r²SCAN+rVV10 is typically 20 to 40% too narrow, by our tests, and can be under half the real one."]}, "run_times": {"this_property": ["r²SCAN+rVV10 single point with band energies, 7 runs (20 atoms, 54 k-points): from 10 s (bands at 1 k-point) to 70 s (bands at 320 k-points) on 16 vCPUs (AMD EPYC), summing to 4.4 min.", "BoltzTraP2, band interpolation and Boltzmann transport (20 atoms, 4 bands, 627 irreducible k-points): 17 s on 4 vCPUs (AMD EPYC).", "Together these used 72 vCPU-minutes."]}}